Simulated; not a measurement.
{"formula": "ZnAl2SeS3", "space_group": "P1", "property": "large polarons", "method": {"name": "r²SCAN, by Fröhlich's model and Feynman's solution of it, from the band masses, the Born charges and the vibrations at Γ", "program": "dft", "known_error": "In our tests on six simple semiconductors and halides, the electrons' coupling lay within 20% of the value that follows from measurements in five (listed by Devreese, arXiv:cond-mat/0004497) and was half of it in CuCl (whose measured phonon we took from memory), and holes, edges of d or f bands and compounds of Pb, Bi or Po weren't tested."}, "notes": ["Spin–orbit coupling is left out. Where an edge is made of the levels of Se, other than s levels, it can change that carrier's mass severalfold, and the other values change with the mass.", "Masses are in electron masses, at the polar phonons' energy from each band edge, and α is the Fröhlich coupling. The model leaves out short-range forces, which can trap a carrier whatever its α.", "Here k is in the reciprocal vectors of the cell that is given.", "The remaining notes are on the crystal's structure and ground state.", "The gap in r²SCAN is typically 20 to 30% too narrow, by our tests."], "structure": {"cell": {"a": 5.372, "b": 5.39, "c": 6.426, "alpha": 113.88, "beta": 114.01, "gamma": 90.69}, "sites": [["Zn", "1a", 0, 0, 0], ["Al", "1a", 0.5086, 0.491, 0.0001], ["Al", "1a", 0.7641, 0.2562, 0.5094], ["Se", "1a", 0.3849, 0.8654, 0.2738], ["S", "1a", 0.1333, 0.1308, 0.7469], ["S", "1a", 0.6261, 0.6108, 0.747], ["S", "1a", 0.875, 0.3784, 0.2555]], "relaxed_in": "r²SCAN", "starting_structure": "a calculated one from the Open Quantum Materials Database"}, "values": {"electron_frohlich_coupling": 0.812, "electron_polaron_binding_meV": 37, "electron_polaron_mass_m_e": 0.43, "hole_frohlich_coupling": 1.65, "hole_polaron_binding_meV": 75, "hole_polaron_mass_m_e": 1.9, "mean_longitudinal_polar_phonon_meV": 45}, "ground_state": {"method": "r²SCAN", "program": "dft", "energy_above_hull_meV_per_atom": 8, "magnetic_order": "none"}, "notes_on_the_results": {"notes": ["ε∞ is 4.96 and ε₀ is 7.69, and 1/ε∞ − 1/ε₀, as a mean over directions, is 0.0715. The longitudinal polar modes that screen most lie between 20 and 61 meV. One mean stands for them only roughly.", "Electrons, at Γ: the conductivity mass is 0.37, and α uses ⟨√m⟩² = 0.40. Summed over the polar modes, α is 0.81, and with a mean phonon of 45 meV the length √(ħ/2mω) is 14.5 Å. The polaron is bound by 36.8 meV, and its mass is 0.43. With the band's anisotropy, the coupling is taken to add to the polaron's mass as α = 0.92 would in a round band. By direction and band, the masses run from about 0.20 to 0.80 or more, so one mass stands for them only roughly. Another valley at the zone-boundary point k = (0, 0, 0.5), 0.14 eV further from the gap, is left out.", "Holes, at the zone-boundary point k = (0.5, −0.5, 0): the conductivity mass is 1.2, and α uses ⟨√m⟩² = 1.6. Summed over the polar modes, α is 1.65, and with a mean phonon of 44 meV the length √(ħ/2mω) is 7.2 Å. The polaron is bound by 75.0 meV, and its mass is 1.9. With the band's anisotropy, the coupling is taken to add to the polaron's mass as α = 2.28 would in a round band. By direction and band, the masses run from about 0.54 to 7.8 or more, so one mass stands for them only roughly. Another valley at Γ, 0.10 eV further from the gap, is left out."]}, "run_times": {"this_property": ["r²SCAN DFPT Γ-point phonons, permittivity and Born charges with their ground state (7 atoms, 72 k-points, further k-points of its own for the field's response): 20 s on 16 vCPUs (AMD EPYC).", "r²SCAN single point with band energies, 2 runs (7 atoms, 72 k-points, bands at 189 k-points): 8 to 9 s each on 16 vCPUs (AMD EPYC).", "r²SCAN single point with band energies, 6 runs (7 atoms, 72 k-points): from 8 s (bands at 7 k-points) to 15 s (bands at 22 k-points) on 4 vCPUs (AMD EPYC), summing to 64 s.", "Together these used 14 vCPU-minutes."]}}